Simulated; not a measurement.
{"formula": "ZnGaCr4S8", "space_group": "F-43m", "property": "magnetic moments under pressure", "method": {"name": "r²SCAN, from cells of slightly less and more volume with the shape and atoms relaxed, at 0 K", "program": "dft", "known_error": "In our tests of r²SCAN on three strongly magnetic metals, the net moment's fall with pressure was within 12% of the measured one in two of them, but three times too small in YFe₂, and in 29 crystals whose d ln m/d ln V was 1 or more, another meta-GGA found no magnetic order in half, and typically differed by a factor of two in the rest."}, "notes": ["The remaining notes are on the crystal's structure and ground state.", "Without a U, r²SCAN can turn an insulating sulfide or selenide with moments into a metal, as r²SCAN did GaV₄S₈ in our tests, though most such metals had no gap in HSE06 either.", "r²SCAN can give a metal moments that are too large, or that the real one lacks, and can choose the wrong order."], "structure": {"cell": {"a": 10.022}, "sites": [["Zn", "4a", 0, 0, 0], ["Ga", "4c", 0.25, 0.25, 0.25], ["Cr", "16e", 0.6268, 0.6268, 0.6268], ["S", "16e", 0.3837, 0.3837, 0.3837], ["S", "16e", 0.866, 0.866, 0.866]], "relaxed_in": "r²SCAN", "starting_structure": "a guess, made by putting other elements into another crystal's structure, and relaxing or resizing it with learned potentials"}, "values": {"log_moment_slope_with_log_volume": 0.92, "hydrostatic_bulk_modulus_GPa": 83.0}, "ground_state": {"method": "r²SCAN", "program": "dft", "energy_above_hull_meV_per_atom": 17, "magnetic_order": "ferromagnetic"}, "notes_on_the_results": {"notes": ["With 2% less and more volume (steps of 0.02 in ln V), and the shape and atoms relaxed, in the same magnetic order, the pressure changes by +1.67 and −1.65 GPa, which is a bulk modulus of 83.0 GPa.", "The integral of the spin density's size, which is 0.98 μB per atom, changes by −2.21% when squeezed and by +1.46% when stretched, so d ln m/d ln V is 0.92. The net moment changes by −0.240 and +0.107 μB per formula unit.", "The remaining notes are on the crystal's structure and ground state.", "The ground state's Fermi level lies about 1.3 eV above a gap of about 0.4 eV, with 1 electron between them for every 14 atoms."]}, "run_times": {"this_property": ["r²SCAN relaxation in a fixed cell, 3 runs (14 atoms, 7×7×7 k-mesh, spin-polarised): from 21 s to 29 s (both of those: 4 steps) on 16 vCPUs (AMD EPYC), summing to 72 s."]}}